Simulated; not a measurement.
{"formula": "Cs2VAs2", "space_group": "Ibam", "property": "effective masses", "method": {"name": "r²SCAN+rVV10 without spin–orbit coupling or phonons, as the bare bands' conductivity masses, averaged over each edge's carriers at 300 K", "program": "The DFT code and BoltzTraP2 26.3.1", "known_error": "We have no test on magnets, whose masses depend strongly on the functional."}, "notes": ["A carrier's mass is the harmonic mean over directions.", "The distance to the next band is the least at one k-point, among the states within 0.1 eV of the edge.", "The masses are averaged over magnetic domains.", "The moments are held in their order, which a real crystal may have lost at 300 K. Another order, even of nearly the same energy, can halve or double a heavy mass.", "Values are capped at 50 mₑ. A heavier mass is only rough, and the interpolation's noise can make it far too light.", "The remaining notes are on the crystal's structure and ground state.", "r²SCAN+rVV10 can choose the wrong magnetic order, or give one to a crystal that really has none."], "caution": "Some of these results are doubtful; see the notes after them.", "structure": {"cell": {"a": 7.743, "b": 14.404, "c": 6.321}, "sites": [["Cs", "8j", 0.1505, 0.3455, 0], ["V", "4a", 0, 0, 0.25], ["As", "8j", 0.1668, 0.0899, 0]], "relaxed_in": "r²SCAN+rVV10", "starting_structure": "a calculated one from the Open Quantum Materials Database"}, "values": {"electron_mass_mₑ": 0.21, "electron_masses_by_direction_mₑ": {"along c": 0.075, "along b": 2.1, "along a": 7.4}, "electron_density_of_states_mass_mₑ": 0.95, "effective_density_of_conduction_states_at_300_K_per_cm3": 2.3e+19, "distance_to_the_next_conduction_band_of_its_spin_eV": 0.71, "hole_mass_mₑ": 0.26, "hole_masses_by_direction_mₑ": {"along c": 0.088, "along b": "over 50", "along a": "over 50"}, "hole_density_of_states_mass_mₑ": 2.1, "effective_density_of_valence_states_at_300_K_per_cm3": 7.5e+19, "distance_to_the_next_valence_band_of_its_spin_eV": 0.1}, "ground_state": {"method": "r²SCAN+rVV10", "program": "dft", "energy_above_hull_meV_per_atom": 0, "magnetic_order": "antiferromagnetic", "kind_of_order_is_decided_in_this_method": false}, "notes_on_the_results": {"notes": ["Holes: 0.088 mₑ along c, 71 along b and 220 along a, with a harmonic mean of 0.26. Their density-of-states mass, with all bands and valleys, is 2.07 mₑ. At the edge's own wavevector, the next band of its spin lies 0.33 eV lower. Among the states within 0.1 eV of the edge, that vertical distance falls to about 0.10 eV.", "The gap of these bands, 0.16 eV, is well under HSE06's, 0.76, but HSE06 can overstate the gaps of such compounds, so either may be the nearer.", "The real crystal may be a metal, without these band edges.", "The magnetic cell is twice as large as the crystal's primitive cell. That folds the bands, so the next band can be the same one, brought from another wavevector.", "The remaining notes are on the crystal's structure and ground state.", "The magnetic order is undecided, since the lowest states are too close to rank with confidence.", "Calculated moments can open a gap as narrow as this crystal's in one that is really a metal, as r²SCAN's do in TaSe₂, though a real gap may also be wider."]}, "run_times": {"this_property": ["r²SCAN+rVV10 single point with band energies, 6 runs (20 atoms, 128 k-points, spin-polarised): from 89 s (bands at 31 k-points) to 5.6 min (bands at 320 k-points) on 16 vCPUs (Intel Xeon), summing to 16 min.", "BoltzTraP2, band interpolation and Boltzmann transport (20 atoms, 8 bands, 650 irreducible k-points): 13 s on 4 vCPUs (AMD EPYC).", "Together these used 4.3 vCPU-hours."]}}